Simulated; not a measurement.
{"formula": "Li3FeN2", "space_group": "Ibam", "property": "effective masses", "method": {"name": "r²SCAN without spin–orbit coupling or phonons, as the bare bands' conductivity masses, averaged over each edge's carriers at 300 K", "program": "The DFT code and BoltzTraP2 26.3.1", "known_error": "We have no test on magnets or on bands as narrow as its electrons' and holes', whose masses depend strongly on the functional, and whose real carriers often hop as small polarons."}, "notes": ["A carrier's mass is the harmonic mean over directions.", "The distance to the next band is the least at one k-point, among the states within 0.1 eV of the edge.", "The masses are averaged over magnetic domains.", "The moments are held in their order, which a real crystal may have lost at 300 K. Another order, even of nearly the same energy, can halve or double a heavy mass.", "The remaining notes are on the crystal's structure and ground state.", "r²SCAN can choose the wrong magnetic order, or give one to a crystal that really has none."], "caution": "Some of these results are doubtful; see the notes after them.", "values": {"electron_mass_mₑ": 4.7, "electron_masses_by_direction_mₑ": {"along a": 2.6, "along b": 5.3, "along c": 17}, "electron_density_of_states_mass_mₑ": 7.4, "effective_density_of_conduction_states_at_300_K_per_cm3": 5.1e+20, "distance_to_the_next_conduction_band_of_its_spin_eV": 0.05, "hole_mass_mₑ": 3.9, "hole_masses_by_direction_mₑ": {"along c": 3.1, "along b": 4.2, "along a": 5.0}, "hole_density_of_states_mass_mₑ": 8.8, "effective_density_of_valence_states_at_300_K_per_cm3": 6.5e+20, "distance_to_the_next_valence_band_of_its_spin_eV": 0.0}, "structure": {"cell": {"a": 4.828, "b": 9.579, "c": 4.758}, "sites": [["Li", "4a", 0, 0, 0.25], ["Li", "8g", 0, 0.2409, 0.25], ["Fe", "4b", 0.5, 0, 0.25], ["N", "8j", 0.2253, 0.3851, 0]], "relaxed_in": "r²SCAN", "starting_structure": "a calculated one from the Materials Project"}, "ground_state": {"method": "r²SCAN", "program": "dft", "energy_above_hull_meV_per_atom": 0, "magnetic_order": "antiferromagnetic"}, "notes_on_the_results": {"notes": ["The gap of these bands, 1.74 eV, is well under HSE06's, 3.12, but HSE06 can overstate the gaps of such compounds, so either may be the nearer.", "The magnetic cell is twice as large as the crystal's primitive cell. That folds the bands, so the next band can be the same one, brought from another wavevector.", "The remaining notes are on the crystal's structure and ground state.", "The crystal's relaxation began in space group C2/m with 12 atoms in the primitive cell, and ended within 0.03 Å of the higher symmetry of space group Ibam.", "Without a U, the gap in r²SCAN of a compound with moments on an open d shell can be several times too narrow."]}, "run_times": {"this_property": ["r²SCAN single point with band energies, 7 runs (24 atoms, 192 k-points, spin-polarised): from 12 s (bands at 2 k-points) to 38 s (bands at 320 k-points) on 16 vCPUs, summing to 3.0 min.", "BoltzTraP2, band interpolation and Boltzmann transport (24 atoms, 20 bands, 597 irreducible k-points): 38 s on 4 vCPUs (Intel Xeon).", "Together these used 50 vCPU-minutes."]}}